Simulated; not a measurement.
{"step": "CCOH* → CCO* + H*", "face": "Ru(0001)", "about": "Part of a network of reactions for the thermal atomic layer deposition of Ru on itself. The slab was cut from the crystal at rev-vdW-DF2's lattice (a = 2.711, c = 4.276 Å), and is 6.4 Å thick, with its lowest 50% of atoms held. In rev-vdW-DF2's tests of this slab with Cl, CO and an adatom, a finer k-mesh than the energies' moved an energy of adsorption by up to 0.01 eV (0.5%), a wider cell (where the site was the same) by 0.01 eV (0.6%), and more held layers by 0.07 eV (3.3%), where the percentages are of those energies' mean size.", "method": "Plane-wave PAW DFT in our DFT code. rev-vdW-DF2 made the structures and vibrations, from starts that learned potentials proposed, and r²SCAN+rVV10, optB88-vdW and RPBE are single points on those structures. optB88-vdW is close kin to rev-vdW-DF2, so their agreement shows little, and RPBE has no dispersion, so it binds large fragments too weakly. A star marks what is adsorbed. Each fragment is alone in its cell on a clean face, where a film that grows is crowded and rough. Energies are electronic, with no zero-point energy unless they say so. The slab is Ru64, with its lowest 32 atoms held, in a cell of 1.02 nm² by 22.5 Å, with a dipole correction. Its k-mesh is 2×2 shifted for structures and 3×3 shifted for energies, which are extrapolated from a Gaussian smearing of 0.2 eV. Each energy had a search for lower electronic states. rev-vdW-DF2's also tested for a magnet, and the other methods have spin only where it found one. Wavenumbers are with the slab held still, so by the reduced mass the stretch of a bond to one of its atoms is too low, by up to about half where that atom is much the lighter. Reactants and products are each at their lowest found, and apart, from runs that aren't among those timed here. Atoms count as bonded within 1.22 times the sum of their covalent radii plus 0.1 Å, and hollows of different stacking aren't told apart.", "search": "The learned potential PET-MAD began 18 scans and 40 guesses with the bonds half made, and refined the lowest, which it also tried at 24 other places. Another learned potential climbed from 32 copies of the lowest tops. DFT tried 2 of the lowest paths, and a lower one may exist. Moves between sites and conformers are taken to be faster than the step. One calculator jumped between all these structures, which is the likely cause of any warning on its trajectory's energy.", "known_errors": ["Against 15 barriers of small molecules on Ru, Rh, Ir and NiAl, derived from measurements (three are those of functionals that match molecular beams, one of them RPBE), the mean absolute error was 0.41 eV (46% of the mean size) in rev-vdW-DF2, 0.50 (55%) in r²SCAN+rVV10, 0.35 (39%) in optB88-vdW and 0.16 (18%) in RPBE. On average rev-vdW-DF2 put the 7 from the gas 0.56 eV (77%) too low, the 5 splittings on the surface 0.29 eV (31%) too low and the 3 recombinations 0.28 eV (22%) too high. In rev-vdW-DF2, 29 differences between them of over 0.2 eV (0.87 on average) were 58% off, and 86% had the right sign. So rev-vdW-DF2 missed our pass mark (0.2 eV and 25%, with differences under 50% off and 85% right in sign). RPBE met it. Trends between faces are barely tested. No measured case had a halogen, a precursor or a large ligand, or was on Mo or a silicide.", "A random 162 steps were searched again on PET-MAD alone, about three times as hard and from another seed. In rev-vdW-DF2 its top was over 0.1 eV lower (about 14% of a typical barrier) in 24, and that much higher in 11. Only 10 of the lower ones were converged saddles that lead to the products, and those were at most 0.5 eV lower.", "As a test of the program alone, VASP made r²SCAN+rVV10 single points on the same structures for 1099 steps of smaller fragments without spin. Its barriers differed from our DFT code's by a mean 0.004 eV (0.6% of their mean size), and by at most 0.03."], "outcome": "The top is a saddle that was converged on DFT's forces, with a negative curvature along its mode. DFT relaxations from its two sides gave the structures before and after it. Those could stop at 0.05 eV/Å, so either may be a shelf and no true minimum.", "top_above_the_reactants_eV": {"rev-vdW-DF2": 1.05, "r²SCAN+rVV10": 1.14, "optB88-vdW": 1.05, "RPBE": 1.1, "range": "0.09 eV, 8% of their mean size (0.09 eV without RPBE)"}, "reaction_energy_eV": {"rev-vdW-DF2": -0.63, "r²SCAN+rVV10": -0.63, "optB88-vdW": -0.71, "RPBE": -0.77, "range": "0.14 eV, 20% of their mean size (0.08 eV without RPBE)", "signs": "agree"}, "rates": {"about": "By transition-state theory, at kT/h over the highest in free energy of the top and the two sides, with no tunnelling, diffusion or count of equivalent paths. Where two fragments meet, a constant is per site, and is to be multiplied by both coverages. The adsorbate's atoms vibrate harmonically on a rigid slab, with imaginary modes and those under 50 cm⁻¹ raised to that, which understates the entropy of what is loosely bound.", "°C": [200, 300, 400], "forward": {"rev-vdW-DF2_zero_point_change_to_the_top_eV": -0.21, "rev-vdW-DF2_prefactor_over_the_top_at_300_°C_per_s": "1.2e+13", "log10_rate_constant_per_s": {"rev-vdW-DF2": [4.0, 5.7, 6.9], "r²SCAN+rVV10": [3.1, 4.9, 6.2], "optB88-vdW": [4.1, 5.7, 6.9], "RPBE": [3.6, 5.3, 6.5], "range": [1.0, 0.8, 0.7], "range_without_RPBE": [1.0, 0.8, 0.7]}}, "backward": {"rev-vdW-DF2_zero_point_change_to_the_top_eV": -0.1, "rev-vdW-DF2_prefactor_over_the_top_at_300_°C_per_s": "2.5e+12", "log10_rate_constant_per_s": {"rev-vdW-DF2": [-4.5, -1.5, 0.6], "r²SCAN+rVV10": [-5.4, -2.2, 0.0], "optB88-vdW": [-5.3, -2.2, 0.0], "RPBE": [-6.5, -3.1, -0.7], "range": [2.0, 1.6, 1.3], "range_without_RPBE": [0.9, 0.7, 0.6]}}}, "in_rev-vdW-DF2": {"apart": {"CCOH*": "C to 3 Ru (×2)", "CCO*": "C to 3 Ru", "H*": "H to 3 Ru"}, "along_the_path": {"before": {"eV_against_the_top_on_the_structures_mesh": -0.98, "parting_O3–H4_Å": 0.98, "bonded": "C to 3 Ru; C to 1 Ru"}, "top": {"eV_against_the_top_on_the_structures_mesh": 0.0, "parting_O3–H4_Å": 1.36, "bonded": "C to 3 Ru; C to 1 Ru"}, "after": {"eV_against_the_top_on_the_structures_mesh": -1.66, "parting_O3–H4_Å": 4.85, "bonded": "C to 3 Ru; H to 3 Ru"}}, "at_the_top": {"bonds_to_the_slab_Å": {"C1–Ru(s)": [2.02, 2.07, 2.18], "C2–Ru(s)": [2.01]}, "own_bonds_Å": {"C1–C2": 1.38, "C2–O3": 1.26}, "bader_charge_e": -0.68, "bader_charges_e": {"C1": -0.42, "C2": 0.57, "O3": -1.02, "H4": 0.19}, "work_function_eV": {"clean": 5.3, "with_it": 5.49}, "d_band_centre_of_the_bonded_atoms_when_clean_eV": -1.46, "largest_move_of_a_slab_atom_Å": 0.12, "wavenumbers_cm-1": "1517i 91 179 301 334 382 411 550 600 970 1046 1598", "structure_Å": "C1 0.00 0.00 1.38; C2 -0.65 -1.14 1.80; O3 -0.80 -2.12 2.59; H4 -1.33 -3.00 1.69; Ru(s) -1.45 -0.82 -0.02; Ru(s) -0.07 1.58 0.11; Ru(s) 1.36 -0.85 0.06"}}, "run_times": ["a search for a fragment's poses with the learned potential PET-MAD (68 atoms): 174 s on 16 vCPUs (AMD EPYC).", "a search for a step's saddles with the learned potential PET-MAD (68 atoms): 611 s on 16 vCPUs (AMD EPYC).", "rev-vdW-DF2 search for a saddle and its ends in our DFT code, with the learned potential PET-MAD choosing the steps (68 atoms): 574 s on 16 vCPUs (AMD EPYC).", "rev-vdW-DF2 relaxation of a slab in our DFT code (64 atoms): 29 s on 16 vCPUs (AMD EPYC).", "rev-vdW-DF2 single point on a slab in our DFT code, with a search for lower electronic states, 3 runs (64 to 68 atoms): 16 to 310 s each on 16 vCPUs (AMD EPYC).", "r²SCAN+rVV10 single point on a slab in our DFT code, with a search for lower electronic states, 2 runs (64 to 68 atoms): 130 to 131 s each on 16 vCPUs (AMD EPYC).", "optB88-vdW single point on a slab in our DFT code, with a search for lower electronic states, 2 runs (64 to 68 atoms): 32 to 67 s each on 16 vCPUs (AMD EPYC).", "RPBE single point on a slab in our DFT code, with a search for lower electronic states, 2 runs (64 to 68 atoms): 24 to 33 s each on 16 vCPUs (AMD EPYC).", "searches for saddles and their ends with a learned potential, and not DFT (68 atoms): 13 s on one shared H100.", "rev-vdW-DF2 force constants of an adsorbate by finite differences in our DFT code (68 atoms): 291 s on 16 vCPUs (AMD EPYC)."]}